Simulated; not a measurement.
{"formula": "Zr3Co2Si7", "space_group": "P2/m", "property": "relaxed structure and formation energy", "method": {"name": "r²SCAN", "program": "dft", "known_error": "On alloys and other crystals with few anions or none in our tests, it missed measured formation enthalpies by 0.05 eV per atom and volumes by 1.5% on average. Its competing phases and elements may have used any of our builds. Put on one zero, their energies agreed within 0.13 meV per atom in nine of ten, but about one magnetic run in fifty ended in another state."}, "notes": ["A learned potential took the relaxation's first steps, and DFT finished it. No distortion of lower symmetry was looked for, except any that an order of spins or orbitals brings, so the crystal may be unstable against one.", "The hull is built from a list of measured and predicted phases of these elements, in the same method. Most of those were relaxed by a learned potential and then loosely by DFT, which in a few left the potential's cell as it was.", "In our tests the cohesive energies of 22 transition metals missed by 0.4 eV per atom on average, and a compound carries its elements' errors in proportion.", "The states at the Fermi level are averaged over about 0.1 eV.", "A label such as Zr1 counts that element's sites, in the structure's order.", "The formation energy is relative to ω-Zr (lower in r²SCAN than its usual form), ferromagnetic fcc Co (lower in r²SCAN than its usual form) and diamond Si.", "Our list of phases has no other structure of this formula, so none was compared.", "r²SCAN puts the magnetic metals Cr, Fe and Co too low in energy beside many of their compounds, so one that has been made can seem unstable, most of all where that element is among its competing phases. In our tests, the formation energies of CoSb, Co₂P, Zr₂Co, HfCo₂, FeGe, FeSi and Cr₃Si lay about 0.1 to 0.2 eV per atom above measured ones, but those of Pt's alloys with Cr or Fe (CrPt₃, FePt, FePt₃ and Fe₃Pt) lay about as far below."], "structure": {"cell": {"a": 3.949, "b": 3.846, "c": 11.842, "beta": 98.79}, "sites": [["Zr", "1a", 0, 0, 0], ["Zr", "2n", 0.3074, 0.5, 0.6287], ["Co", "2m", 0.1316, 0, 0.2598], ["Si", "1e", 0.5, 0.5, 0], ["Si", "2m", 0.2261, 0, 0.446], ["Si", "2m", 0.4009, 0, 0.8221], ["Si", "2n", 0.1473, 0.5, 0.1772]], "relaxed_in": "r²SCAN", "before_relaxation": {"source": "a calculated one from the Alexandria database", "space_group": "P2/m", "cell": {"a": 3.955, "b": 3.881, "c": 11.937, "beta": 99.06}, "sites": [["Zr", "1a", 0, 0, 0], ["Zr", "2n", 0.3104, 0.5, 0.6284], ["Co", "2m", 0.1313, 0, 0.2605], ["Si", "1e", 0.5, 0.5, 0], ["Si", "2m", 0.225, 0, 0.4465], ["Si", "2m", 0.4049, 0, 0.8217], ["Si", "2n", 0.1223, 0.5, 0.1778]]}}, "values": {"formation_energy_eV_per_atom": -0.597, "energy_above_hull_meV_per_atom": 93, "cohesive_energy_eV_per_atom": 5.53, "band_gap_eV": 0.0, "states_at_fermi_level_per_eV_per_atom": 0.34, "unenhanced_sommerfeld_coefficient_mJ_per_K2_per_mol_of_atoms": 0.81, "density_g_per_cm3": 5.5, "volume_Å3_per_atom": 14.81, "magnetic_order": "none", "dimensions_of_bonding": 3, "is_polar": false, "nearest_neighbours_Å": {"Co–Si": 2.16, "Si–Si": 2.34, "Zr–Si": 2.76}, "neighbours": {"Zr1": "12 Si at 2.76 to 2.92 Å and 2 Co at 3.04 Å", "Zr2": "10 Si at 2.88 to 3.13 Å, 4 Co (2 at 3.02 and 2 at 3.07 Å) and 2 Zr at 3.59 and 3.61 Å", "Co": "5 Si (2 at 2.16, 2 at 2.18 and 1 at 2.21 Å) and 5 Zr (2 at 3.02, 1 at 3.04 and 2 at 3.07 Å)", "Si1": "6 Si (2 at 2.69 and 4 at 2.83 Å) and 4 Zr at 2.76 Å", "Si2": "1 Co at 2.18 Å, 2 Si at 2.34 and 2.35 Å and 6 Zr (2 at 2.88 and 4 at 2.89 Å)", "Si3": "2 Co at 2.18 and 2.21 Å (128° apart), 6 Si (2 at 2.62, 2 at 2.83 and 2 at 2.90 Å) and 4 Zr (1 at 2.82, 1 at 2.92 and 2 at 2.97 Å)", "Si4": "2 Co at 2.16 Å (126° apart), 5 Si (2 at 2.62, 1 at 2.69 and 2 at 2.90 Å) and 4 Zr (2 at 2.84, 1 at 2.90 and 1 at 3.13 Å) [1 more Si at 3.05 Å]"}, "shortest_distances_of_other_pairs_Å": {"Co–Co": 3.85}, "lowest_mixture_of_other_formulas": [{"formula": "CoSi2", "space_group": "Fm-3m", "share_of_atoms": 0.5, "formation_energy_eV_per_atom": -0.401, "structure_is_from": "the Materials Project"}, {"formula": "ZrSi", "space_group": "Cmcm", "share_of_atoms": 0.5, "formation_energy_eV_per_atom": -0.98, "structure_is_from": "the Materials Project"}], "energy_above_that_mixture_meV_per_atom": 93}, "notes_on_the_results": {"notes": ["No lower state came from starting with parallel or opposed spins."]}, "run_times": {"relaxation_and_ground_state": ["The learned potential PET-OMat, first guess at the structure, which DFT may not use (12 atoms): 11 s on 4 vCPUs (AMD EPYC).", "r²SCAN single point, 4 runs (12 atoms): from 12 s (196 k-points, light settings) to 16 s (60 k-points, spin-polarised) on 4 vCPUs (AMD EPYC), summing to 55 s.", "r²SCAN single point, 9 runs: from 8 s (12 atoms, 196 k-points, spin-polarised, light settings) to 19 s (24 atoms, 96 k-points, spin-polarised, light settings) on 16 vCPUs (AMD EPYC), summing to 1.9 min.", "r²SCAN relaxation (12 atoms, 240 k-points, 5 steps): 10 s on 16 vCPUs (AMD EPYC).", "r²SCAN single point with band energies (12 atoms, 270 k-points, bands at 367 k-points): 15 s on 16 vCPUs (AMD EPYC).", "Together these used 42 vCPU-minutes."]}}